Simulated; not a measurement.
{"formula": "LuIr3B2", "space_group": "P6/mmm", "property": "Seebeck coefficient against doping and temperature", "of": {"carriers": "holes"}, "method": {"name": "Boltzmann equation at a constant relaxation time, on HSE06's bands with spin–orbit coupling, as our own script fitted them to its levels and r²SCAN's", "program": "The DFT code and BoltzTraP2 26.3.1", "known_error": "In our tests on five undoped semimetals at 300 K, it had the wrong sign in two, and missed the measured coefficients by 8 to 79 μV/K, while it gave another, Fe₂VAl, a false gap of about 1 eV. In later tests with the DFT code on ScAs and WSi₂, whose bands overlap by over 1 eV, it had the right signs, and missed their small coefficients by up to 7 μV/K. Our only test on a doped crystal whose bands overlap by over 0.1 eV in r²SCAN was Cu₃SbSe₄, which is really a semiconductor, and there it missed measured coefficients by up to 370 μV/K."}, "notes": ["Each mass is that of one parabolic band with as many holes and the same conductivity or Seebeck coefficient. Those are of the holes alone, and count the undoped crystal's own among them.", "The values without an axis are for grains of all orientations side by side.", "While one sign of carrier conducts, the coefficient depends on how the relaxation time changes with energy, and not on its length. The second set of values has scattering in proportion to the density of states, which in doped crystals missed measurements by more, nearly always falling short, and sometimes had the wrong sign. Among undoped semimetals it had the measured sign in CoSi, NbP, NbAs, TaAs and ScAs, but on r²SCAN's bands not in Fe₂VAl.", "Doping only moves the Fermi level in the static crystal's bands, which is crude at 10²¹ per cm³. Phonon drag and polarons are left out, and whether the crystal can be so doped or so heated isn't calculated."], "caution": "Some of these results are doubtful; see the notes after them.", "structure": {"cell": {"a": 5.418, "c": 3.107}, "sites": [["Lu", "1a", 0, 0, 0], ["Ir", "3g", 0.5, 0, 0.5], ["B", "2c", "1/3", "2/3", 0]], "relaxed_in": "r²SCAN", "starting_structure": "a calculated one from the Materials Project"}, "values": {"seebeck_coefficient_microvolt_per_K": null}, "ground_state": {"method": "r²SCAN", "program": "dft", "energy_above_hull_meV_per_atom": 14, "magnetic_order": "none"}, "notes_on_the_results": {"notes": ["The fit to HSE06's levels misses by more than our check allows. So the figures are only a guide, and aren't counted as this crystal's values.", "The bands are r²SCAN's, corrected by a fit to HSE06's own levels at 70 k-points. Near the edges the fit misses a point that is left out of it by about 70 meV, on average.", "The bands have an overlap of 1.40 eV, against an overlap of 1.34 eV in r²SCAN with spin–orbit coupling. A narrow gap or an overlap can change much with the method, and these results with it.", "Within 0.3 eV of their top, the valence bands have maxima at a point near k = (0.5, 0, 0.33) (6 valleys). Here k is in the reciprocal axes of the conventional cell. Near the valence band's top the fit misses one of HSE06's own levels by 39 meV, so a valley there may be only the fit's, and the holes' masses and coefficients may be well off. Valleys with a barrier of under 15 meV between them count as one.", "BoltzTraP2 interpolated the bands from 774 k-points that symmetry leaves distinct, and misses further points in and around the overlap by about 6 meV.", "If the real crystal has a gap, even HSE06 may leave it too narrow or closed, since the structure was relaxed without one, which can move the bonds that set it.", "The undoped crystal's own electrons and holes change the coefficient by 10 μV/K or more up to 10²¹ per cm³ at 300 K, up to 10²¹ at 600 K and up to 10²¹ at 900 K, and the second set's often at heavier doping and lower temperature too. Those values, of which some even have their sign reversed, hang on the overlap, and on giving electrons and holes the same relaxation time.", "The undoped values hang on the overlap, and the coefficient above all on the assumption that electrons and holes have the same relaxation time. At 300 and 600 K the two sets disagree even in its sign, so the bands alone don't settle it.", "No doping that was calculated gives the coefficient the carriers' own sign, so they have no power factor."]}, "run_times": {"this_property": ["r²SCAN+SOC single point with band energies, 10 runs (6 atoms, 832 k-points): from 11 s (bands at 16 k-points) to 23 s (bands at 89 k-points) on 16 vCPUs, summing to 3.0 min.", "Gaussian-process model of a hybrid's correction to the bands, 5 runs: 1 s each on 4 vCPUs (AMD EPYC), summing to 5 s.", "HSE06+SOC single point with band energies, 4 runs (6 atoms, 96 k-points, light settings): from 34 s (bands at 12 k-points) to 85 s (bands at 18 k-points) on 16 vCPUs, summing to 4.0 min.", "BoltzTraP2, band interpolation and Boltzmann transport (6 atoms, 9 bands, 774 irreducible k-points): 52 s on 4 vCPUs (AMD EPYC).", "BoltzTraP2, band interpolation and search for valleys (6 atoms, 9 bands, 774 irreducible k-points): 42 s on 4 vCPUs (AMD EPYC).", "Together these used 2.0 vCPU-hours."]}}